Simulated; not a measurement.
{"formula": "NaVO2F2", "space_group": "P2_1", "property": "doping limits", "method": {"name": "r²SCAN supercells of the charged native defects, at one k-point, corrected for their size, and set against HSE06's band edges", "program": "VASP 6.6.1, with our DFT code for the band edges and the permittivity, and pydefect 0.10.1 for the correction", "known_error": "Where two crystals' limits differed by 0.75 eV or more, the one with the lower value had reached the higher measured carrier density in 26 of 26 p-type pairs, mostly against three oxides, and 36 of 47 n-type ones, and in wide gaps the limits can be too hopeful by 0.7 eV or more."}, "notes": ["The limits are from vacancies of Na, V, O and F; interstitial Na, V, O and F; the antisites F on O, F on Na, F on V, O on Na, O on V, Na on F, Na on O, V on F, V on O, V on Na, O on F and Na on V. Net charges are in brackets, with any spin. With its electrons paired, each is taken at its usual charges, or, if it has none, at growing charges of both signs, up to one that is too great for it, and beyond 4 only as far as its ions' full charges lead. Unpaired electrons are tried where one of those states has a level for them. A listed state needn't be the defect's stable one anywhere in the gap, and at a high charge may include carriers that the host traps beside it. The supercell has 72 atoms, and its images lie 9.5 Å apart. There, at one mean-value k-point, away from Γ, VASP relaxed 175 defect structures with PBEsol, and then, with r²SCAN, each defect's best at each charge that it held. A relaxation stops, often at its first step in the second functional, once it is predicted to gain under 4 meV more in the first or 8 meV in the second, and that gain is counted. One that runs out of steps may have up to 50 meV left. The size correction (after Kumagai and Oba) uses a static permittivity of 6 to 23 by axis.", "A limit is the Fermi level at which the first of these native defects costs nothing, and says nothing of whether a dopant dissolves or is shallow. The growth may be as rich in F as the element is at 0 K, and isn't limited by the hot gas.", "Aligned by the mean electrostatic potential, HSE06's valence-band top lies 0.72 eV below r²SCAN's, and its conduction-band bottom 0.56 eV above r²SCAN's, whose gap is 2.57 eV with the supercell's settings. HSE06 can make a gap this wide too narrow, and both limits too hopeful. In our tests the limits were up to 0.7 eV too hopeful in main-group oxides and nitrides, and the gaps fell shortest in salts, while those of titanates and a tantalate were about right. The chemical potentials are bounded by the crystal's competing phases, calculated in our DFT code with r²SCAN at 0 K, and by O₂ at 1000 K and 1 bar, with free energies from CODATA and the NIST-JANAF tables. Any lower form of its own formula is ignored.", "The remaining notes are on the crystal's structure and ground state.", "In a chromate or an alkali metal's vanadate, the gap in r²SCAN can be too wide, as four were by 15 to 23% in our tests."], "values": {"host_band_gap_eV": 3.86, "p_type_limit_above_valence_band_eV": 2.51, "n_type_limit_below_conduction_band_eV": null, "growth_for_these_limits": "the best for each doping"}, "structure": {"cell": {"a": 6.38, "b": 3.532, "c": 7.151, "beta": 109.55}, "sites": [["Na", "2a", 0.1294, 0, 0.2143], ["V", "2a", 0.3638, 0.0394, 0.7854], ["O", "2a", 0.2162, 0.0427, 0.5582], ["O", "2a", 0.4065, 0.5116, 0.8598], ["F", "2a", 0.1237, 0.9988, 0.8873], ["F", "2a", 0.3587, 0.4985, 0.2423]], "relaxed_in": "r²SCAN", "starting_structure": "a measured one from the Crystallography Open Database"}, "ground_state": {"method": "r²SCAN", "program": "our DFT code", "energy_above_hull_meV_per_atom": 0, "magnetic_order": "none"}, "notes_on_the_results": {"notes": ["p-type limit: 2.51 eV, counted from the valence-band top into the gap. With the Fermi level there, F on O (+) costs nothing. This is in the growth that favours p-type doping most, with chemical potentials, counted from the elements at 0 K, of −3.15 eV for Na, −6.06 eV for V, −1.10 eV for O and −2.75 eV for F, in equilibrium with O₂ gas at 1000 K and 1 bar, solid NaF from the Materials Project and solid NaVO₃ from the Materials Project.", "In that growth, with the Fermi level at the valence-band top, the formation energies, in the order in which the donors would pin it, are −2.51 eV for F on O (+), −2.24 eV for interstitial Na (+), −4.17 eV for the O vacancy (2+), −3.74 eV for Na on F (2+), −1.87 eV for the F vacancy (+), −5.13 eV for Na on O (3+), −4.94 eV for V on Na (3+, spin 1/2), −6.25 eV for interstitial V (4+, spin 1/2), −7.61 eV for V on F (5+, spin 1/2), −7.51 eV for interstitial V (5+), −5.95 eV for V on Na (4+), −4.26 eV for Na on F (3+, spin 1/2), −5.68 eV for V on F (4+, spin 1), −8.43 eV for V on F (6+), −3.65 eV for V on F (3+, spin 3/2), −7.05 eV for V on O (6+, spin 1/2), −8.02 eV for V on O (7+), −3.58 eV for V on O (5+), −2.83 eV for V on O (4+, spin 1/2), 0.04 eV for O on Na (3+), 0.09 eV for V on O (3+), 0.85 eV for O on Na (2+, spin 1/2), 2.14 eV for F on Na (4+), 1.14 eV for O on Na (+, spin 1), 2.31 eV for F on Na (2+), 2.05 eV for interstitial F (+), 6.44 eV for O on V (3+), 5.64 eV for O on V (2+, spin 1/2), 8.84 eV for F on V (2+) and 7.03 eV for O on V (+). Where a defect costs more at a greater charge, by these energies it never takes that charge with the Fermi level in the gap. For a lower form of interstitial F (+), F on V (4+), F on V (3+), Na on F (4+) and a lower form of V on O (5+) there is only a rough estimate from PBEsol, by which each would pin the Fermi level later. F on O (+) has 2 V at 1.98 Å, where O had 2 V at 1.74 to 1.93 Å.", "n-type limit: not settled, since a calculation gave no energy for the V vacancy (3−) and interstitial O (2−), which might pin first. The structures that did settle put it at 0.02 eV or more, counted from the conduction-band bottom into the gap. With the Fermi level at that value, O on F (−) costs nothing. This is with chemical potentials, counted from the elements at 0 K, of −3.28 eV for Na, −4.84 eV for V, −1.55 eV for O and −2.85 eV for F, in equilibrium with solid V₆O₁₃ from the Materials Project, solid VOF₂ from our own calculations and solid Na₂VOF₄ from the Materials Project. The limit depends on how stable solid VOF₂ really is, for which only a predicted structure was used.", "In that growth, with the Fermi level at the conduction-band bottom, the formation energies, in the order in which the acceptors would pin it, are −0.02 eV for O on F (−), 0.01 eV for the Na vacancy (−), 0.95 eV for interstitial F (−), 4.71 eV for the V vacancy (4−, spin 1/2), 4.81 eV for Na on V (4−, spin 1), 3.95 eV for Na on V (3−, spin 1/2), 5.60 eV for O on V (4−, spin 1/2), 8.19 eV for F on V (5−, spin 1/2), 3.29 eV for F on Na (2−), 7.78 eV for F on V (4−, spin 1), 5.85 eV for O on V (3−, spin 1), 4.45 eV for Na on V (2−), 8.05 eV for F on V (3−, spin 1/2), 3.12 eV for O on Na (−), 6.78 eV for O on V (2−, spin 1/2), 3.67 eV for F on Na (−, spin 1/2), 9.64 eV for F on V (2−, spin 1), 5.39 eV for Na on V (−, spin 1/2), 8.47 eV for O on V (−) and 11.56 eV for F on V (−, spin 1/2). Where a defect costs more at a greater charge, by these energies it never takes that charge with the Fermi level in the gap. For a lower form of F on Na (2−) and a lower form of F on V (2−, spin 1) there is only a rough estimate from PBEsol, by which each would pin the Fermi level later. O on F (−) has 1 V at 1.69 Å and 3 Na at 2.32 to 2.35 Å, where F had 1 V at 1.91 Å and 3 Na at 2.33 Å.", "F on Na (3+) is left out, since it doesn't hold that charge here, and takes electrons from the valence band or from distant atoms. Na on O (+), V on F (2+), V on O (+), the F vacancy (−), the V vacancy (5−), F on Na (4−), F on Na (3−), F on V (6−), O on Na (3−), O on Na (2−), O on V (5−), Na on F (2−), Na on F (−), Na on O (−), Na on V (5−), V on F (2−), V on F (−) and V on O (−) are left out, since each doesn't hold that charge here, and gives electrons to the conduction band or to distant atoms. Whether a defect holds a charge was tested only in PBEsol or r²SCAN, so a state that is left out might be held with the Fermi level between r²SCAN's band edge and HSE06's. One of the runs for each of F on V (2+) and Na on V (4−, spin 1) gave no usable energy, so a cheaper form may have been missed. A hole or an electron in a wide orbital that is made of a band's own states is taken to move with that band's edge from r²SCAN to HSE06. The formation energies above include that change, which is 0.56 eV for V on F (4+, spin 1) and 0.56 eV for V on F (3+, spin 3/2)."]}, "run_times": {"this_property": ["Our DFT code, r²SCAN single point (12 atoms, 60 k-points): 9 s on 4 vCPUs (AMD EPYC).", "Our DFT code, HSE06 single point with band energies (12 atoms, 60 k-points, bands at 4 k-points): 59 s on 16 vCPUs (AMD EPYC).", "Our DFT code, r²SCAN single point with band energies (12 atoms, 128 k-points, bands at 4 k-points): 13 s on 4 vCPUs (AMD EPYC).", "Our DFT code, r²SCAN DFPT Γ-point phonons, permittivity and Born charges with their ground state (12 atoms, 60 k-points, further k-points of its own for the field's response): 30 s on 16 vCPUs (AMD EPYC).", "pydefect, finite-size charge corrections, 230 runs: 2 to 4 s each on 4 vCPUs, summing to 12 min.", "Its runs, timed or not, include those on the perfect crystal, and any on an element, but not those behind its hull of competing phases."]}}